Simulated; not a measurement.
{"formula": "RbCdCl3", "space_group": "Pnma", "property": "point defect", "of": {"defect": "Ag on Cd's site"}, "method": {"name": "HSE06 supercell at one k-point, with the atoms held where r²SCAN+rVV10 left them after a search in PBEsol, and corrected for its size", "program": "VASP 6.6.1, with our DFT code for the band gap and the permittivities, and pydefect 0.10.1 for the correction"}, "notes": ["Charges from +1 to −3 were calculated, in a supercell of 60 atoms whose images lie 9.7 Å apart. There, at one mean-value k-point, away from Γ, VASP relaxed 17 defect structures with PBEsol, and then, with r²SCAN+rVV10, the best at each charge that the defect held. A relaxation stops, often at its first step in the second functional, once it is predicted to gain under 4 meV more in the first or 8 meV in the second, and that gain is counted. One that runs out of steps may have up to 50 meV left. The size correction (after Kumagai and Oba) uses a static permittivity of 5.5 to 7.6 by axis.", "Where Ag has a partly filled d or f shell, its levels are less sure, since its structures and spins come from semilocal functionals, and a hybrid too can misplace such a shell.", "Each charge's spin was chosen at a k-point that splits degenerate levels, and in PBEsol unless another came close there, so a higher one may be the true one. Only the nearest neighbours are listed, so longer bonds may be left out.", "The remaining notes are on the crystal's structure and ground state.", "The gap of a halide in r²SCAN+rVV10 is typically 25 to 35% too narrow, by our tests."], "caution": "Some of these results are doubtful; see the notes after them.", "values": {"host_band_gap_eV": 5.12, "stable_charges": [1, 0, -1], "transition_levels": [{"charges": "+1/0", "above_valence_band_eV": 0.58, "below_conduction_band_eV": 4.53}, {"charges": "0/-1", "above_valence_band_eV": 1.93, "below_conduction_band_eV": 3.19}]}, "structure": {"cell": {"a": 8.882, "b": 4.017, "c": 14.893}, "sites": [["Rb", "4c", 0.0745, 0.25, 0.1736], ["Cd", "4c", 0.334, 0.25, 0.9434], ["Cl", "4c", 0.2125, 0.25, 0.7909], ["Cl", "4c", 0.331, 0.25, 0.5043], ["Cl", "4c", 0.4737, 0.25, 0.1012]], "relaxed_in": "r²SCAN+rVV10", "starting_structure": "a measured one from the Crystallography Open Database"}, "ground_state": {"method": "r²SCAN+rVV10", "program": "our DFT code", "energy_above_hull_meV_per_atom": 0, "magnetic_order": "none"}, "notes_on_the_results": {"notes": ["VASP then ran HSE06 on three of the defect's structures and on the perfect cell, with the atoms held. Those are the states that were stable in r²SCAN or might become so, with any other spin that lay lowest in PBEsol but that neither of the two could hold, and the hybrid hasn't tested any other charge. The valence-band top is the perfect cell's highest level, moved by r²SCAN's step from its k-point to the true top, and the gap of 5.1 eV is HSE06's by our DFT code.", "As the Fermi level rises through the gap, the defect's charge goes from +1 to 0, then −1. (+1/0) lies 0.58 eV above the valence-band top and 4.53 eV below the conduction-band bottom. (0/−1) lies 1.93 eV above the valence-band top and 3.19 eV below the conduction-band bottom.", "Counting from the valence-band top, the study from r²SCAN+rVV10's energies, in the same gap, has (+1/0) at 0.84 eV; (0/−1) at 2.13 eV.", "At a charge of −1, it has 6 Cl at 2.58 to 2.89 Å, where Cd had 6 Cl at 2.52 to 2.72 Å. At a charge of 0, with one unpaired electron and 45% of the atoms' spin on one Ag, it has 6 Cl at 2.42 to 2.95 Å, where Cd had 6 Cl at 2.52 to 2.72 Å. At a charge of +1, with two unpaired electrons and 45% of the atoms' spin on one Ag and one Cl, it has 6 Cl at 2.45 to 2.57 Å, where Cd had 6 Cl at 2.52 to 2.72 Å.", "In r²SCAN another spin lay about as low at a charge of +1. The hybrid may not have been run with that spin, so such a charge may be more stable than it seems here.", "In the study in r²SCAN, the last hole at a charge of +1 is bound hardly more deeply, if at all, than one that traps itself in the perfect crystal, which gains 0.77 eV with its self-interaction avoided. So it may belong or pass to the host, and that charge may not be stable. HSE06 often makes so wide a gap too narrow, by a few tenths of an eV or, in the widest, by over 2 eV, so levels may lie further from one edge or both than is given, and one just inside the true gap may be missed.", "The remaining notes are on the crystal's structure and ground state.", "Learned potentials relaxed some other structures of this formula and put them higher, and DFT didn't calculate them, so one may still be lower."], "on_the_method": {"known_error": "Only two deep acceptors' levels were checked, which were 0.06 and 0.13 eV deeper than measured."}}, "run_times": {"this_property": ["Our DFT code, r²SCAN single point, 2 runs (20 atoms): 18 s (20 k-points) and 30 s (84 k-points) on 4 vCPUs (AMD EPYC).", "Our DFT code, r²SCAN single point with band energies, 2 runs (20 atoms, 20 k-points): 10 s (bands at 22 k-points) and 18 s (bands at 61 k-points) on 16 vCPUs (AMD EPYC).", "Our DFT code, HSE06 single point with band energies (20 atoms, 18 k-points, bands at 2 k-points): 2.5 min on 16 vCPUs (AMD EPYC).", "Our DFT code, r²SCAN single point with band energies (20 atoms, 32 k-points, bands at 4 k-points): 23 s on 4 vCPUs (AMD EPYC).", "Our DFT code, r²SCAN DFPT Γ-point phonons, permittivity and Born charges with their ground state (20 atoms, 20 k-points, further k-points of its own for the field's response): 61 s on 16 vCPUs (AMD EPYC).", "pydefect, finite-size charge corrections, 19 runs: 2 to 3 s each on 4 vCPUs (AMD EPYC), summing to 48 s.", "Its runs, timed or not, include those on the perfect crystal, and the semilocal search for the defect's structures."]}}